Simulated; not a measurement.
{"formula": "Cu2Te2Se5", "space_group": "C2/m", "property": "Seebeck coefficient against doping and temperature", "of": {"carriers": "electrons"}, "method": {"name": "Boltzmann equation at a constant relaxation time, on HSE06's bands with spin–orbit coupling, as our own script fitted them to its levels and r²SCAN's", "program": "The DFT code and BoltzTraP2 26.3.1", "known_error": "In our tests on five undoped semimetals at 300 K, it had the wrong sign in two, and missed the measured coefficients by 8 to 79 μV/K, while it gave another, Fe₂VAl, a false gap of about 1 eV. In later tests with the DFT code on ScAs and WSi₂, whose bands overlap by over 1 eV, it had the right signs, and missed their small coefficients by up to 7 μV/K. Our only test on a doped crystal whose bands overlap by over 0.1 eV in r²SCAN was Cu₃SbSe₄, which is really a semiconductor, and there it missed measured coefficients by up to 370 μV/K."}, "notes": ["BoltzTraP2 interpolated the bands from 605 k-points that symmetry leaves distinct, and misses further points near the edges by about 3 meV.", "Each mass is that of one parabolic band with as many electrons and the same conductivity or Seebeck coefficient. Those are of the electrons alone, and count the undoped crystal's own among them.", "The values without an axis are for grains of all orientations side by side. In so low a symmetry the axes are the conductivity's principal ones, which are found anew at each doping and temperature.", "While one sign of carrier conducts, the coefficient depends on how the relaxation time changes with energy, and not on its length. The second set of values has scattering in proportion to the density of states, which in doped crystals missed measurements by more, nearly always falling short, and sometimes had the wrong sign. Among undoped semimetals it had the measured sign in CoSi, NbP, NbAs, TaAs and ScAs, but on r²SCAN's bands not in Fe₂VAl.", "Doping only moves the Fermi level in the static crystal's bands, which is crude at 10²¹ per cm³. Phonon drag and polarons are left out, and whether the crystal can be so doped or so heated isn't calculated.", "The remaining notes are on the crystal's structure and ground state.", "r²SCAN+rVV10 puts Cu's and Ag's filled d levels too high, so such a compound's gap is typically 0.6 to 1.1 eV too narrow, and can close."], "caution": "Some of these results are doubtful; see the notes after them.", "structure": {"cell": {"a": 17.774, "b": 4.037, "c": 6.422, "beta": 99.38}, "sites": [["Cu", "4i", 0.1286, 0, 0.8849], ["Te", "4i", 0.4232, 0, 0.6913], ["Se", "2a", 0, 0, 0], ["Se", "4i", 0.1525, 0, 0.5424], ["Se", "4i", 0.324, 0, 0.9368]], "relaxed_in": "r²SCAN+rVV10", "starting_structure": "a calculated one from the Alexandria database"}, "values": {"seebeck_coefficient_microvolt_per_K": null}, "ground_state": {"method": "r²SCAN+rVV10", "program": "dft", "energy_above_hull_meV_per_atom": 99, "magnetic_order": "none"}, "notes_on_the_results": {"notes": ["The fit to HSE06's levels misses by more than our check allows. So the figures are only a guide, and aren't counted as this crystal's values.", "The bands are r²SCAN's, corrected by a fit to HSE06's own levels at 63 k-points. Near the edges the fit misses a point that is left out of it by about 52 meV, on average.", "The bands have an overlap of 0.05 eV, against an overlap of 0.29 eV in r²SCAN with spin–orbit coupling. A narrow gap or an overlap can change much with the method, and these results with it. HSE06 was made self-consistent on a thin k-mesh, which can widen a narrow gap by about 0.05 eV.", "Within 0.3 eV of their bottom, the conduction bands have minima at the zone-boundary point k = (0, 0, 0.5) (one valley), at a point near k = (0.96, 0, −0.13) (2 valleys, 0.04 eV higher) and at Γ (one valley, 0.15 eV higher). Here k is in the reciprocal axes of the conventional cell. Near the valence band's top the fit misses one of HSE06's own levels by 109 meV. Near the conduction band's bottom the fit misses one of HSE06's own levels by 54 meV, so a valley there may be only the fit's, and the electrons' masses and coefficients may be well off. Valleys with a barrier of under 15 meV between them count as one.", "If the real crystal has a gap, even HSE06 may leave it too narrow or closed, since the structure was relaxed without one, which can move the bonds that set it.", "The undoped crystal's own electrons and holes change the coefficient by 10 μV/K or more up to 10²⁰ per cm³ at 300 K, up to 10²⁰ at 600 K and up to 10²⁰ at 900 K, and the second set's often at heavier doping and lower temperature too. Those values, of which some even have their sign reversed, hang on the overlap, and on giving electrons and holes the same relaxation time.", "The undoped values hang on the overlap, and the coefficient above all on the assumption that electrons and holes have the same relaxation time. At 300 and 600 K the two sets disagree even in its sign, so the bands alone don't settle it.", "The highest power factor is sought among the dopings of 10¹⁷ to 10²¹ per cm³ that give the coefficient the carriers' own sign, and leave the Fermi level within 0.5 eV of the overlap. At 300, 600 and 900 K its coefficient is under 100 μV/K in size, so the carriers' own conduction of heat would leave a poor thermoelectric."]}, "run_times": {"this_property": ["r²SCAN single point (9 atoms, 48 k-points): 13 s on 4 vCPUs (Intel Xeon).", "r²SCAN single point (9 atoms, 392 k-points): 17 s on 16 vCPUs (Intel Xeon).", "r²SCAN single point with band energies (9 atoms, 200 k-points, bands at 282 k-points): 28 s on 16 vCPUs (Intel Xeon).", "r²SCAN single point with band energies, 2 runs (9 atoms, 200 k-points): 24 s (bands at 28 k-points) and 38 s (bands at 15 k-points) on 4 vCPUs (Intel Xeon).", "r²SCAN+SOC single point with band energies, 13 runs (9 atoms, 240 k-points): from 35 s (bands at 9 k-points) to 1.9 min (bands at 89 k-points) on 16 vCPUs (Intel Xeon), summing to 15 min.", "Gaussian-process model of a hybrid's correction to the bands, 5 runs: 1 to 2 s each on 4 vCPUs (AMD EPYC), summing to 7 s.", "HSE06+SOC single point with band energies, 5 runs (9 atoms, 25 k-points, light settings): from 54 s (bands at 9 k-points) to 4.1 min (bands at 12 k-points) on 16 vCPUs, summing to 13 min.", "BoltzTraP2, band interpolation and Boltzmann transport (9 atoms, 8 bands, 605 irreducible k-points): 21 s on 4 vCPUs (AMD EPYC).", "BoltzTraP2, band interpolation and search for valleys (9 atoms, 8 bands, 605 irreducible k-points): 17 s on 4 vCPUs (AMD EPYC).", "Together these used 7.9 vCPU-hours."]}}